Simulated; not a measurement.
{"formula": "Sc4AgAu2Ga", "space_group": "R-3m", "property": "orbital make-up of the electronic states", "method": {"name": "r²SCAN, with Löwdin's projections of the states", "program": "our DFT code", "known_error": "In our tests on 61 crystals, our DFT code and VASP agreed within 0.05 eV on a centre and 1 point on a share nine times in ten, but another choice of orbitals often changes a share by 10 to 60% of itself, and typically moves a centre by 0.1 eV, or by 0.3 for an early metal's d and 0.7 for a metal's p."}, "notes": ["Our DFT code projects the states on free atoms' orbitals, made orthogonal by Löwdin's method, and our own script averages over energy, so counts and shares are approximate.", "A shell's centre is the mean energy of the middle 80% of its filled states, over all its element's atoms, and its marks are the means around their 10% and 90% points. Its count includes its share of the bonds, so a formally empty shell has one too.", "Energies are from the Fermi level, and states are counted down to −12 eV, or −17 for Sc 3d, Ga 4s and Ga 4p. A shell may have gaps between its marks, so its centre is a mean and needn't be a level. Weight in a distant band can pull a mark far out, and the centre too.", "Densities of states are of both spins, and are converged to about 5%, except beside narrow peaks and in dips. Those at the Fermi level are averaged over about 0.1 eV, so beside a steep edge they take in its tail.", "The rest of the states lies in shells that aren't named, such as most elements' outer s, or in no orbital, as between the atoms. Most metals' empty p shells aren't projected on, so their neighbours' counts and shares take in part of that weight.", "The d shell of Sc is wide enough to take in part of the neighbours' states, so its weight in the filled states and at the Fermi level can be too high.", "These states are calculated without spin–orbit coupling, which would split Au 5d."], "values": {"filled_shells": {"Sc 3d": {"electrons_per_atom": 1.8, "centre_eV": -2.2, "lower_mark_eV": -5.7, "upper_mark_eV": -0.2}, "Ag 4d": {"electrons_per_atom": 9.7, "centre_eV": -5.44, "lower_mark_eV": -6.0, "upper_mark_eV": -4.5}, "Au 5d": {"electrons_per_atom": 9.6, "centre_eV": -5.23, "lower_mark_eV": -5.8, "upper_mark_eV": -4.4}, "Ga 4s": {"electrons_per_atom": 1.3, "centre_eV": -6.56, "lower_mark_eV": -8.1, "upper_mark_eV": -3.2}, "Ga 4p": {"electrons_per_atom": 2.9, "centre_eV": -2.37, "lower_mark_eV": -5.6, "upper_mark_eV": -0.7}}, "states_at_the_fermi_level_per_eV_per_atom": 0.61, "mean_states_per_eV_per_atom_in_ranges_from_the_fermi_level": {"−1.5 to 0 eV": 0.55, "−0.3 to 0 eV": 0.6, "0 to 0.3 eV": 0.7, "0 to 1.5 eV": 1.07}, "shares_at_the_fermi_level_percent": {"Sc 3d": 66, "Ga 4p": 7, "Au 5d": 5, "Ag 4d": 1, "the rest": 21}, "states_at_the_fermi_level_per_eV_per_atom_of_its_element": {"Sc 3d": 0.81, "Ag 4d": 0.054, "Au 5d": 0.12, "Ga 4s": 0.022, "Ga 4p": 0.33}}, "structure": {"cell": {"a": 4.783, "c": 23.471}, "sites": [["Sc", "6c", 0, 0, 0.1264], ["Sc", "6c", 0, 0, 0.3762], ["Ag", "3a", 0, 0, 0], ["Au", "6c", 0, 0, 0.2517], ["Ga", "3b", 0, 0, 0.5]], "relaxed_in": "r²SCAN", "starting_structure": "a calculated one from the Alexandria database"}, "ground_state": {"method": "r²SCAN", "program": "our DFT code", "energy_above_hull_meV_per_atom": 20, "magnetic_order": "none"}, "notes_on_the_results": {"notes": ["Within 1.5 eV of the Fermi level the density of states, per eV and atom and averaged over about 0.1 eV, is highest (1.68) at +0.45 eV. It stays above half of that from +0.23 to +0.62 eV. Within 1.5 eV of the Fermi level it is lowest (0.43) at −0.65 eV."]}, "run_times": {"this_property": ["Our DFT code, r²SCAN single point with density of states (8 atoms, 9×9×9 k-mesh, 16×16×16 k-mesh for the density of states): 27 s on 16 vCPUs (AMD EPYC)."]}}